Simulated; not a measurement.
{"formula": "Ag2Br13", "space_group": "P-1", "property": "plasma frequency and Fermi velocity", "method": {"name": "r²SCAN+rVV10", "program": "The DFT code and BoltzTraP2 26.3.1", "known_error": "In our tests on 28 metals, its plasma frequencies missed the measured ones by 13% in the median and were mostly too high, most of all in the magnets Fe and FeSn, at 1.7 and 2.6 times the measured."}, "notes": ["BoltzTraP2 interpolated the bands from 694 irreducible k-points. The sums over the Fermi surface are at 300 K, without spin–orbit coupling. The plasma frequency is Drude's, unscreened. All electrons are taken to have one mean free path λ, which isn't calculated. Correlations that make electrons heavier are left out."], "caution": "The crystal's structure or ground state is in some doubt; see the notes after the results.", "values": {"plasma_frequency_eV": 1.93, "rms_fermi_velocity_1e5_m_per_s": 3.71, "resistivity_times_mean_free_path_1e-16_ohm_m2": 51.3, "lowest_plasma_frequency_eV": 0.29, "highest_plasma_frequency_eV": 3.12, "resistivity_times_mean_free_path_along_best_axis_1e-16_ohm_m2": 20.0, "resistivity_times_mean_free_path_along_worst_axis_1e-16_ohm_m2": null}, "structure": {"cell": {"a": 6.499, "b": 7.97, "c": 9.646, "alpha": 111.1, "beta": 97.36, "gamma": 104.14}, "sites": [["Ag", "2i", 0.1853, 0.8707, 0.1737], ["Br", "1a", 0, 0, 0], ["Br", "2i", 0.0976, 0.1697, 0.4471], ["Br", "2i", 0.2242, 0.4469, 0.3861], ["Br", "2i", 0.2043, 0.3581, 0.9185], ["Br", "2i", 0.3915, 0.7454, 0.3405], ["Br", "2i", 0.3071, 0.6316, 0.8409], ["Br", "2i", 0.4196, 0.915, 0.77]], "relaxed_in": "r²SCAN+rVV10", "starting_structure": "a calculated one from the Alexandria database"}, "ground_state": {"method": "r²SCAN+rVV10", "program": "dft", "energy_above_hull_meV_per_atom": 41, "magnetic_order": "none"}, "notes_on_the_results": {"notes": ["The plasma frequency is 3.12 eV at 3° from [1−11], 1.15 at 20° from [110] and 0.29 at 12° from [011], with a root mean square of 1.93. On their own k-mesh, these sums have 0.30 states per eV and atom at the Fermi level.", "The resistivity times λ is 20.0 × 10⁻¹⁶ Ω m² at 2° from [1−11], 126 at 21° from [110] and 1600 at 13° from [011], with a harmonic mean of 51.3. A product of over 999 isn't given as a value, since it is only rough, and the k-mesh's noise can make it far too low.", "The remaining notes are on the crystal's structure and ground state.", "The crystal's relaxation moved far from the starting structure.", "By the formula's charges, there are holes on its Ag or its anions, which r²SCAN+rVV10 may spread too far. So the real crystal may have moments or a gap, as most other salts with such holes do in our calculations."]}, "run_times": {"this_property": ["r²SCAN+rVV10 single point with band energies, 5 runs (15 atoms, 120 k-points): from 31 s (bands at 272 k-points) to 57 s (bands at 694 k-points) on 16 vCPUs (Intel Xeon), summing to 3.7 min.", "BoltzTraP2, band interpolation and Boltzmann transport, 3 runs (15 atoms, 7 bands): from 3 s (106 irreducible k-points) to 4 s (694 irreducible k-points) on 4 vCPUs (AMD EPYC), summing to 10 s.", "Together these used 60 vCPU-minutes."]}}